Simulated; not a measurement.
{"formula": "Ru2HfSi", "space_group": "Fm-3m", "property": "elastic stiffness", "method": {"name": "r²SCAN, from the stresses under strains of about 1% with the atoms relaxed, at 0 K", "program": "dft", "known_error": "In our tests of r²SCAN on semiconductors and insulators without moments, the bulk modulus was typically 6% from the measured one (167 crystals), and the shear modulus 4%, mostly too high (57)."}, "notes": ["The constants are the independent ones, in Voigt's notation.", "The first three moduli are a polycrystal's, as Hill's means of Reuss's and Voigt's bounds, and they give the sound speeds and the Debye temperature. The hydrostatic bulk modulus is a single crystal's, in the limit of zero pressure. The minimum conductivity is Cahill's estimate of what vibrations alone would carry in the same solid fully disordered, at high temperature, and isn't the crystal's.", "An elastically stable crystal can still have unstable vibrations.", "The values leave out spin–orbit coupling.", "The remaining notes are on the crystal's structure and ground state.", "In an intermetallic compound, boride, carbide or silicide of a transition metal, the gap in r²SCAN can be too wide as well as too narrow."], "values": {"bulk_modulus_GPa": 247, "shear_modulus_GPa": 122, "young_modulus_GPa": 314, "poisson_ratio": 0.29, "elastically_stable": true, "elastic_constants_GPa": {"C11": 448, "C12": 146, "C44": 106}, "density_g_per_cm3": 11.7, "hydrostatic_bulk_modulus_GPa": 247, "bulk_modulus_bounds_GPa": [247, 247], "shear_modulus_bounds_GPa": [120, 124], "universal_anisotropy_index": 0.15, "bulk_over_shear_modulus": 2.02, "young_moduli_along_x_y_z_GPa": [376, 376, 376], "linear_compressibilities_along_x_y_z_per_TPa": [1.35, 1.35, 1.35], "longitudinal_sound_speed_km_per_s": 5.92, "transverse_sound_speed_km_per_s": 3.23, "mean_sound_speed_km_per_s": 3.6, "debye_temperature_K": 440, "minimum_lattice_thermal_conductivity_W_per_m_K": 1.2}, "structure": {"cell": {"a": 6.146}, "sites": [["Ru", "8c", 0.25, 0.25, 0.25], ["Hf", "4a", 0, 0, 0], ["Si", "4b", 0.5, 0.5, 0.5]], "relaxed_in": "r²SCAN", "starting_structure": "a calculated one from the Open Quantum Materials Database"}, "ground_state": {"method": "r²SCAN", "program": "dft", "energy_above_hull_meV_per_atom": 0, "magnetic_order": "none"}, "run_times": {"this_property": ["r²SCAN relaxation in a fixed cell for the elastic constants, 2 runs (4 atoms, 17×17×17 k-mesh, 3 steps): 34 to 37 s each on 16 vCPUs (AMD EPYC)."]}}